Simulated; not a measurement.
{"formula": "BaCaAs2", "space_group": "P-62m", "property": "band gap under pressure", "method": {"name": "r²SCAN+rVV10, from cells of slightly less and more volume with the shape and atoms relaxed, at 0 K", "program": "dft", "known_error": "In our tests of r²SCAN on nine mostly stiff crystals without moments, the gap's dE/d ln V was on average 1.0 eV from the measured one and its dE/dP 7 meV per GPa, though a soft crystal's error per GPa can be many times that."}, "caution": "Some of these results are doubtful; see the notes after them.", "values": {"gap_slope_with_pressure_meV_per_GPa": -9.1, "gap_slope_with_log_volume_eV": 0.4, "least_direct_gap_slope_with_log_volume_eV": 1.19, "hydrostatic_bulk_modulus_GPa": 43.8}, "structure": {"cell": {"a": 8.212, "c": 6.367}, "sites": [["Ba", "3f", 0.3598, 0, 0], ["Ca", "3g", 0.6858, 0, 0.5], ["As", "2e", 0, 0, 0.2081], ["As", "4h", "1/3", "2/3", 0.3069]], "relaxed_in": "r²SCAN+rVV10", "starting_structure": "a calculated one from the Open Quantum Materials Database"}, "ground_state": {"method": "r²SCAN+rVV10", "program": "dft", "energy_above_hull_meV_per_atom": 36, "band_gap_eV": 0.22, "magnetic_order": "none"}, "notes_on_the_results": {"notes": ["With 1% less and more volume (steps of 0.01 in ln V), and the shape and atoms relaxed, the pressure changes by +0.45 and −0.43 GPa, which is a bulk modulus of 43.8 GPa. Each 1% of volume changes a by 0.35% and c by 0.30%.", "The r²SCAN+rVV10 gap changes by −4 meV when squeezed and by +4 meV when stretched, so dE/d ln V is 0.40 eV and dE/dP is −9.1 meV per GPa.", "The least direct gap changes by −12 meV when squeezed and by +12 meV when stretched, so its dE/d ln V is 1.19 eV and its dE/dP is −27.2 meV per GPa.", "A slope of under 1 eV in the volume is within the method's error, so even its sign is unsure.", "The remaining notes are on the crystal's structure and ground state.", "Another structure of this formula, one from OQMD in space group P-6m2, lies 34 meV per atom below the crystal.", "In r²SCAN+rVV10, a gap as narrow as this crystal's is often half the real one, or less."]}, "run_times": {"this_property": ["r²SCAN+rVV10 relaxation in a fixed cell, 5 runs (12 atoms, 150 k-points): from 10 s (1 step) to 53 s (4 steps) on 16 vCPUs, summing to 1.9 min.", "r²SCAN+rVV10 single point with band energies, 3 runs (12 atoms, 80 k-points, bands at 65 k-points): 16 to 61 s each on 16 vCPUs, summing to 93 s.", "Together these used 55 vCPU-minutes."]}}